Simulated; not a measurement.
{"formula": "CsMnS3", "space_group": "P-1", "property": "phonon spectrum", "method": {"name": "harmonic phonons by finite displacements in r²SCAN+rVV10", "program": "The DFT code for the forces and phonopy 4.13 for the interpolation, with our own scripts for the force constants and sums", "known_error": "In our tests on crystals that r²SCAN makes magnetic metals, the highest optical frequency at Γ, without any longitudinal shift, was typically 4% from the measured one and at worst 19% (12 crystals), but it gave a stable ferromagnet (hcp Co) a large imaginary mode in two programs."}, "notes": ["The force constants are from frozen waves at 8 distinct wavevectors, on a superlattice that is at least 12 Å across. The softest waves were calculated again with more k-points.", "The electrons are smeared by 0.15 eV, which weakens any anomaly that comes from the Fermi surface.", "The sums over the modes are given whether or not the crystal survives to each temperature, and leave out anharmonicity, thermal expansion, the electrons' part and the spins' part.", "The k-points can move a metal's low modes far: in our tests a denser mesh raised one by half in one metal, and made a large imaginary one real in another.", "An instability that the Fermi surface causes between the calculated wavevectors could be missed, as could a weak one to a uniform strain.", "The Debye temperature is that of a Debye spectrum with the same mean frequency, and can lie far from the usual one, which rests on the sound waves.", "Wavevectors q are in the reciprocal axes of the conventional cell.", "The remaining notes are on the crystal's structure and ground state.", "Without a U, r²SCAN+rVV10 can turn an insulating sulfide or selenide with moments into a metal, as r²SCAN did GaV₄S₈ in our tests, though most such metals had no gap in HSE06 either.", "r²SCAN+rVV10 can give a metal moments that are too large, or that the real one lacks, and can choose the wrong order."], "caution": "Some of these results are doubtful; see the notes after them.", "structure": {"cell": {"a": 6.287, "b": 7.198, "c": 7.19, "alpha": 95.04, "beta": 108.85, "gamma": 114.37}, "sites": [["Cs", "2i", 0.2241, 0.3634, 0.1765], ["Mn", "2i", 0.2302, 0.9345, 0.5154], ["S", "2i", 0.1772, 0.6189, 0.5947], ["S", "2i", 0.1866, 0.1798, 0.6943], ["S", "2i", 0.3555, 0.9323, 0.2541]], "relaxed_in": "r²SCAN+rVV10", "starting_structure": "a calculated one from the Open Quantum Materials Database"}, "values": {"has_imaginary_modes": null, "highest_frequency_cm-1": 457, "optical_frequencies_at_gamma_cm-1": [48, 56, 60, 66, 67, 80, 88, 114, 121, 124, 148, 156, 159, 164, 172, 192, 228, 258, 280, 303, 305, 332, 334, 338, 377, 382, 457], "frequencies_at_zone_boundary_cm-1": {"q = (0, 0, 1/2)": [10, 33, 39, 42, 55, 62, 62, 65, 66, 87, 115, 122, 124, 147, 156, 159, 164, 171, 192, 226, 258, 280, 297, 303, 330, 334, 339, 378, 389, 456], "q = (1/2, 1/2, 0)": [27, 43, 46, 55, 60, 63, 72, 73, 82, 94, 107, 118, 129, 132, 133, 150, 164, 169, 183, 221, 257, 280, 282, 323, 333, 348, 356, 370, 372, 452], "q = (1/2, 1/2, 1/2)": [28, 42, 46, 52, 53, 64, 68, 76, 82, 99, 107, 118, 127, 133, 135, 149, 165, 170, 182, 221, 256, 281, 282, 323, 334, 346, 353, 369, 372, 452], "q = (1/2, 0, 1/2)": [29, 35, 42, 47, 57, 62, 67, 70, 81, 92, 111, 116, 119, 134, 143, 153, 163, 182, 189, 229, 272, 283, 284, 320, 320, 349, 364, 369, 370, 457], "q = (0, 1/2, 0)": [32, 36, 41, 44, 53, 57, 70, 73, 76, 93, 96, 124, 124, 142, 147, 162, 163, 177, 198, 227, 261, 280, 284, 295, 327, 339, 347, 374, 385, 454], "q = (1/2, 0, 0)": [33, 37, 39, 56, 56, 60, 61, 74, 80, 91, 107, 117, 120, 135, 143, 153, 163, 182, 189, 232, 275, 282, 284, 320, 321, 351, 364, 367, 367, 457], "q = (0, 1/2, 1/2)": [34, 34, 36, 46, 54, 56, 61, 67, 77, 99, 99, 123, 124, 144, 146, 161, 164, 178, 198, 225, 260, 278, 284, 295, 327, 339, 346, 375, 387, 452]}, "dispersion_cm-1": {"(ζ, 0, 0)": {"ζ = 0": [0, 0, 0, 48, 56, 60, 66, 67, 80, 88, 114, 121, 124, 148, 156, 159, 163, 172, 192, 228, 259, 280, 303, 305, 332, 334, 338, 377, 382, 457], "ζ = 1/4*": [22, 29, 41, 51, 58, 59, 67, 74, 78, 90, 102, 112, 126, 136, 147, 159, 166, 182, 187, 231, 266, 283, 288, 317, 326, 339, 348, 375, 379, 457], "ζ = 1/2": [33, 37, 39, 56, 56, 60, 61, 74, 80, 91, 107, 117, 120, 135, 143, 153, 163, 182, 189, 232, 275, 282, 284, 320, 321, 351, 364, 367, 367, 457]}, "(0, ζ, 0)": {"ζ = 0": [0, 0, 0, 48, 56, 60, 66, 67, 80, 88, 114, 121, 124, 148, 156, 159, 163, 172, 192, 228, 259, 280, 303, 305, 332, 334, 338, 377, 382, 457], "ζ = 1/4*": [14, 25, 40, 46, 55, 56, 67, 70, 78, 85, 105, 117, 132, 148, 151, 158, 166, 174, 194, 225, 263, 281, 293, 299, 329, 337, 344, 375, 384, 455], "ζ = 1/2": [32, 36, 41, 44, 53, 57, 70, 73, 76, 93, 96, 124, 124, 142, 147, 162, 163, 177, 198, 227, 261, 280, 284, 295, 327, 339, 347, 374, 385, 454]}, "(0, 0, ζ)": {"ζ = 0": [0, 0, 0, 48, 56, 60, 66, 67, 80, 88, 114, 121, 124, 148, 156, 159, 163, 172, 192, 228, 259, 280, 303, 305, 332, 334, 338, 377, 382, 457], "ζ = 1/4*": [7, 21, 34, 43, 50, 58, 63, 69, 78, 86, 115, 122, 123, 148, 156, 159, 164, 171, 192, 227, 258, 280, 301, 303, 331, 334, 338, 377, 386, 456], "ζ = 1/2": [10, 33, 39, 42, 55, 62, 62, 65, 66, 87, 115, 122, 124, 147, 156, 159, 164, 171, 192, 226, 258, 280, 297, 303, 330, 334, 339, 378, 389, 456]}}, "density_of_states": {"bin_width_cm-1": 25, "percent_of_modes": [2, 11, 14, 8, 8, 8, 9, 5, 2, 2, 3, 7, 4, 8, 4, 4, 0, 0, 3]}, "mean_frequency_cm-1": 183, "mean_frequency_by_element_cm-1": {"Cs": 57, "Mn": 222, "S": 212}, "debye_temperature_of_the_mean_frequency_K": 351, "widest_gap_cm-1": 63, "branch_groups": [{"branches": 19, "range_cm-1": [0, 198], "kinetic_energy_percent": {"S": 51, "Cs": 32, "Mn": 17}}, {"branches": 1, "range_cm-1": [220, 232], "kinetic_energy_percent": {"S": 91}}, {"branches": 9, "range_cm-1": [256, 389], "kinetic_energy_percent": {"S": 70, "Mn": 30}}, {"branches": 1, "range_cm-1": [452, 457], "kinetic_energy_percent": {"S": 99}}], "zero_point_energy_meV_per_atom": 34.0, "vibrational_free_energy_meV_per_atom": {"50 K": 33, "100 K": 27, "200 K": 5, "298 K": -27, "600 K": -169, "1000 K": -416}, "vibrational_entropy_J_per_K_mol_atoms": {"50 K": 6.5, "100 K": 14.7, "200 K": 27.3, "298 K": 36.1, "600 K": 52.7, "1000 K": 65.3}, "isochoric_heat_capacity_J_per_K_mol_atoms": {"50 K": 8.9, "100 K": 15.1, "200 K": 20.9, "298 K": 22.9, "600 K": 24.4, "1000 K": 24.7}, "isochoric_specific_heat_at_298_K_J_per_g_K": 0.403, "mean_on_site_force_constant_N_per_m": {"Cs": 30, "Mn": 205, "S": 110}, "rms_displacement_along_one_axis_at_298_K_Å": null, "rms_displacement_along_one_axis_at_0_K_Å": null, "rms_displacement_by_axis_at_298_K_Å": null}, "ground_state": {"method": "r²SCAN+rVV10", "program": "dft", "energy_above_hull_meV_per_atom": 61, "magnetic_order": "ferromagnetic", "kind_of_order_is_decided_in_this_method": false}, "notes_on_the_results": {"notes": ["No mode is imaginary at the wavevectors that were calculated. Between them the interpolation dips to 5i cm⁻¹ in a few modes, which is probably its own error.", "The mode of 10 cm⁻¹ at q = (0, 0, 1/2) is within the calculation's noise of zero, and so might be imaginary.", "The zone's boundary is listed only where a wave doubles the cell. The softest mode there has 39% of its kinetic energy on Cs, 39% on S and 22% on Mn, and moves the atoms mostly along b.", "The displacements are unsettled and may be far off, and the sums at 50 to 200 K are less sure than the rest, since they rest on the longest waves, which the interpolation makes too soft.", "It's calculated as a metal, without LO–TO splitting, so if the real crystal has a gap, the top of each band of modes may be too low.", "The forces are those of its calculated ferromagnetic order at 0 K.", "The dispersion's lines are in the reciprocal axes of the conventional cell, and run from Γ up to the wave that doubles the primitive cell. A point with * is interpolated, which is least sure for the lowest branches, and can make a real mode imaginary. Here the interpolation may well make the lowest modes too soft.", "The remaining notes are on the crystal's structure and ground state.", "The magnetic order is undecided, since the lowest states are too close to rank with confidence."]}, "run_times": {"this_property": ["r²SCAN+rVV10 single point, 194 runs (spin-polarised): from 16 s (10 atoms, 256 k-points) to 6.1 min (20 atoms, 320 k-points) on 16 vCPUs, summing to 5.8 h.", "phonopy, phonon spectrum and thermal properties from given force constants (10 atoms): 1 s on 4 vCPUs (AMD EPYC).", "phonopy, phonon density of states from given force constants (10 atoms): 1 s on 4 vCPUs (AMD EPYC).", "phonopy, phonon dispersion from given force constants (10 atoms): 1 s on 4 vCPUs (AMD EPYC).", "Together these used 93 vCPU-hours."]}}